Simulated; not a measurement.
{"formula": "TlMnScF6", "space_group": "P312", "property": "magnetic ordering temperature, exchange couplings and magnons", "method": {"name": "r²SCAN+U (U = 1.7 eV on Mn) fit to collinear orders' energies, with a classical Monte Carlo", "program": "The DFT code and UppASD 6.0.2", "known_error": "On oxides and fluorides with a U it was mostly too low, and came within a quarter of the measured ordering temperature for 7 of 9 in our first test but only 1 of 11 in a second, where it gave 0.1 to 2 times the measured one, and it was far too high for a ferromagnetic iodide."}, "notes": ["These values belong to the calculated collinear order, which may well not be the real one, and another order would have others.", "The couplings are from the energies of collinear orders, with the relaxed crystal held. 14 runs were made, in cells of up to 36 atoms. The k-meshes have 16 to 36 points.", "The model leaves out anisotropy, which can hold a collinear order against a small gain.", "The Curie–Weiss temperature is much rougher than an ordering temperature, and can have the wrong sign where couplings compete.", "A coupling's neighbours are the number of such pairs that an atom of its first site has, on average.", "With the same couplings, quantum spins S would have mean-field and Curie–Weiss temperatures (S + 1)/S times as large as these classical ones.", "With a U the couplings and magnons may still be too strong. Classical spins order too low, which can hide that in the temperature.", "The values leave out spin–orbit coupling.", "The remaining notes are on the crystal's structure and ground state.", "In our tests on five chlorides and bromides, the gap in r²SCAN with a U was up to 1.5 eV too narrow. We have tested no fluoride, whose gap may be several eV too narrow.", "With spin–orbit coupling a gap in r²SCAN+U is usually too narrow, so it needn't be nearer the real one than the gap without.", "r²SCAN+U can choose the wrong magnetic order, or give one to a crystal that really has none."], "caution": "Some of these results are doubtful; see the notes after them.", "structure": {"cell": {"a": 5.632, "c": 5.809}, "sites": [["Tl", "1a", 0, 0, 0], ["Mn", "1d", "1/3", "2/3", 0.5], ["Sc", "1f", "2/3", "1/3", 0.5], ["F", "6l", 0.3912, 0.0133, 0.6918]], "relaxed_in": "r²SCAN+U (U = 1.7 eV on Mn)", "starting_structure": "a calculated one from the Alexandria database"}, "values": {"curie_temperature_K": null, "mean_field_temperature_K": null, "curie_weiss_temperature_K": 0.34, "model_keeps_the_order": false, "magnon_bandwidth_meV": null, "mean_spins_with_what_they_induce_μB": {"Mn": 5.0}, "chief_couplings": [{"pair": "Mn–Mn", "distance_Å": 5.63, "neighbours": 6, "J_meV": 0.02}, {"pair": "Mn–Mn", "distance_Å": 5.81, "neighbours": 2, "J_meV": -0.01}, {"pair": "Mn–Mn", "distance_Å": 8.09, "neighbours": 12, "J_meV": 0.0}]}, "ground_state": {"method": "r²SCAN+U", "program": "dft", "energy_above_hull_meV_per_atom": 46, "magnetic_order": "ferromagnetic", "kind_of_order_is_decided_in_this_method": false}, "notes_on_the_results": {"notes": ["They are fitted to E = −Σ J e·e over pairs of unit vectors, so a positive J favours parallel spins. There are 4 couplings, out to 8.1 Å, which take in those of longer bonds. The fit misses the energies by 0.00 meV per spin, where those energies span 0.10 meV per spin.", "All of one atom's couplings add up to: Mn +0.09 meV.", "Cooled in UppASD, the model ends in another collinear order, 0.02 meV per spin below this order. That gain is 34.8% of the cooled state's energy. In that state the Mn–Mn pairs at 5.81 Å that are parallel in this order have a mean cosine of −1.00, and the Mn–Mn pairs at 8.09 Å that are parallel in this order have a mean cosine of −1.00.", "In a classical Monte Carlo (UppASD) the cooled state orders at 0.38 K, against 0.53 K in mean field. Since that state isn't the collinear order that was calculated, neither of its temperatures is given as a value.", "The remaining notes are on the crystal's structure and ground state.", "The magnetic order is undecided, since the lowest states are too close to rank with confidence.", "The gap depends on the order: in r²SCAN+U and on the same k-points, another state, with opposed spins and no net moment, has a gap that is 0.19 eV wider."]}, "run_times": {"this_property": ["r²SCAN+U single point, 6 runs (18 atoms, spin-polarised): from 14 s (32 k-points) to 36 s (36 k-points) on 4 vCPUs (Intel Xeon), summing to 2.3 min.", "r²SCAN+U single point, 8 runs (36 atoms, 16 k-points, spin-polarised): 13 to 24 s each on 16 vCPUs (Intel Xeon), summing to 2.3 min.", "UppASD, classical Heisenberg Monte Carlo temperature scan with the model's ground state (1 spin and 10 couplings per cell, supercells of some thousands of spins): 31 s on 16 vCPUs (AMD EPYC).", "Together these used 54 vCPU-minutes."]}}